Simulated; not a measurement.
{"material": "amorphous Si₅₆N₄₄ at 2.608 g/cm³", "nominal_atomic_percent": {"N": 44.0, "Si": 56.0}, "how_its_cells_were_made": "Learned potentials (NEPs) cooled 6 melts of about 100 atoms (starting temperature 3400 to 3900 K) at 6 to 25 K/ps, at the stated density. Of several coolings of each, the amorphous one of lowest energy was annealed by the learned potential PET-MAD. The amorphous ones were 5 from NEP89 and 1 from the NEP fitted to PBEsol. VASP, in r²SCAN+rVV10 without spin, then relaxed each glass's atoms at 0 K. Springs hindered gas molecules from forming while it was hot. The density is an input. So fast a quench leaves far more dangling bonds than a real film has, and the composition may really crystallise or unmix.", "cell": "Number 4 of 6. One cell's values scatter about the glass's.", "atoms_in_the_cell": {"N": 44, "Si": 56}, "structure": {"method": "A learned potential's quench, last relaxed in r²SCAN+rVV10 by our DFT code.", "cubic_cell_side_angstrom": 11.17, "positions_angstrom": {"N": [[5.53, 0.82, 8.28], [7.7, 1.51, 10.47], [4.53, 3.98, 4.28], [3.08, 10.93, 7.78], [8.43, 1.63, 2.06], [2.69, 1.2, 3.62], [5.07, 1.7, 10.73], [4.16, 2.8, 1.88], [2.31, 4.89, 8.51], [0.94, 3.24, 2.07], [6.7, 3.61, 0.86], [5.67, 0.86, 3.53], [9.72, 3.35, 0.25], [4.75, 5.54, 1.55], [4.69, 10.13, 10.28], [4.5, 4.07, 7.79], [9.32, 0.12, 8.66], [3.53, 1.88, 6.14], [1.45, 7.52, 8.36], [3.86, 6.73, 7.22], [8.77, 5.13, 7.52], [10.99, 1.19, 3.63], [6.83, 5.18, 3.38], [0.7, 1.0, 8.43], [1.64, 3.42, 4.71], [7.44, 2.67, 4.58], [1.2, 0.01, 5.82], [9.82, 2.92, 8.63], [6.43, 6.32, 8.08], [6.59, 4.78, 6.14], [2.28, 6.32, 10.9], [7.28, 10.08, 9.37], [5.18, 9.03, 7.81], [10.95, 5.45, 9.39], [2.28, 0.53, 10.87], [4.22, 4.29, 10.57], [4.01, 10.43, 5.34], [11.09, 0.91, 1.02], [4.09, 11.05, 1.59], [0.83, 2.96, 10.41], [3.07, 2.2, 8.92], [6.89, 3.39, 8.72], [4.78, 7.23, 10.16], [10.0, 1.5, 6.27]], "Si": [[1.43, 4.94, 2.34], [9.88, 0.59, 2.32], [4.01, 5.92, 11.11], [8.75, 7.65, 5.22], [5.04, 3.13, 0.45], [4.17, 1.24, 2.67], [3.8, 9.62, 6.9], [1.1, 10.84, 0.68], [7.55, 6.13, 6.72], [1.46, 6.08, 9.36], [3.87, 4.39, 2.64], [6.05, 8.82, 3.25], [0.37, 8.89, 8.56], [10.12, 6.06, 7.97], [6.04, 4.6, 7.79], [3.47, 3.81, 9.13], [1.84, 8.69, 2.62], [2.48, 7.75, 6.93], [4.03, 0.32, 11.09], [0.07, 2.61, 0.76], [7.37, 1.35, 3.43], [1.67, 1.65, 9.68], [8.27, 10.09, 7.94], [5.66, 10.32, 8.9], [1.25, 7.0, 1.01], [0.9, 5.03, 4.52], [5.6, 10.64, 4.65], [10.56, 3.79, 9.9], [7.44, 6.83, 3.32], [9.21, 9.94, 0.84], [8.15, 2.61, 0.61], [8.32, 6.64, 1.13], [6.54, 5.19, 1.64], [1.37, 10.84, 7.56], [10.79, 0.42, 5.15], [4.05, 9.3, 2.02], [7.31, 11.08, 6.13], [10.27, 1.39, 8.0], [3.25, 3.47, 5.42], [3.89, 1.3, 7.73], [2.81, 0.55, 5.22], [3.3, 5.11, 7.08], [6.31, 1.89, 9.48], [7.22, 8.72, 1.15], [1.62, 7.35, 4.79], [8.41, 3.47, 7.83], [11.16, 8.87, 11.02], [10.78, 6.52, 5.67], [6.31, 4.09, 4.61], [5.09, 7.33, 8.36], [8.8, 10.33, 4.5], [5.07, 8.67, 11.15], [8.43, 11.17, 10.17], [1.24, 2.23, 3.46], [8.27, 2.02, 6.03], [9.54, 8.26, 7.51]]}}, "density": {"method": "It's an input.", "g_per_cm3": 2.61}, "pressure": {"method": "The static pressure at that density, in r²SCAN+rVV10 by our DFT code.", "known_error": "It was within 1.5 GPa of VASP's in 19 films. It depends on the quench, and isn't a prediction of a deposited film's stress.", "gpa": -2.5}, "thermal_conductivity": {"method": "Calculated by the harmonic theory of Allen and Feldman, in r²SCAN+rVV10 without spin, by our plane-wave PAW DFT code. That relaxed the cell's atoms again at its volume, to 0.003 eV/Å, and found its force constants by perturbation theory, at 500 eV and the k-point (¼, ¼, ¼). They were interpolated to 4×4×4 wavevectors. The long-ranged forces of the Born charges are left out in this cell, where the filled and empty levels at that k-point, which may be a defect's, lie within 0.5 eV, and the levels there are smeared by 0.05 eV. A mode's diffusivity sums its couplings to the others by the heat flux, and we gave that sum's delta function a Gaussian's standard deviation of 1.5 meV, which is four spacings of the lower half of the modes. The modes have Bose–Einstein statistics, and the structure is frozen at every temperature. Anharmonicity, the long free paths of sound waves, any electrons' heat and a film's interfaces are left out.", "known_error": "It failed its check, and can read far too low. For 17 films of silicon nitride, silicon and carbon at room temperature, it gave a median 0.7 of the measured value, and 0.4 to 1.0 for eight in ten. It told them apart no better than one constant does. Hydrogenated silicon came out at a third of the measured value, and a bulk diamond-like carbon at under a tenth. Three carbon films read 0.8 to 1.5 at room temperature, and 0.4 to 0.9 at 100 K.", "cautions": ["Some of these results are doubtful; see the notes after them."], "at_300_k_w_per_m_k": 0.994, "along_x_y_and_z_at_300_k_w_per_m_k": [1.01, 0.917, 1.06], "by_temperature_w_per_m_k": {"100 K": 0.435, "150 K": 0.658, "200 K": 0.813, "250 K": 0.92, "300 K": 0.994, "400 K": 1.09, "500 K": 1.14, "600 K": 1.17}, "notes_on_the_results": {"cautions": ["In this cell, halving or doubling the Gaussian changes the value at 100 K by 14%."]}}, "run_times": ["r²SCAN+rVV10 relaxation, perturbation theory and Allen–Feldman sums in our DFT code (100 atoms): 574 s on 16 vCPUs (AMD EPYC)."]}